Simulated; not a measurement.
{"formula": "C7H6S4", "space_group": "P2_1/c", "property": "band gap", "method": {"name": "HSE06, without phonons or spin–orbit coupling, but for the values that name the coupling", "program": "dft", "known_error": ""}, "notes": ["HSE06's band edges were sought on its k-mesh, at points where the ground state's bands lie at or near their edges, and where its own levels pointed to a narrower gap. So a place that symmetry doesn't fix is usually taken from those bands, and is only rough.", "Coordinates of k are in the reciprocal axes of the conventional cell."], "values": {"band_gap_eV": 2.59, "gap_type": "indirect", "valence_top_at": "near k = (0.5, 0.39, 0)", "conduction_bottom_at": "zone-boundary point k = (0.5, 0, 0)", "least_direct_gap_eV": 2.65, "least_direct_gap_at": "near k = (0.5, 0.26, 0)", "band_gap_with_spin_orbit_eV": 2.59}, "structure": {"cell": {"a": 8.178, "b": 10.179, "c": 10.143, "beta": 92.33}, "sites": [["C", "4e", 0.0598, 0.0773, 0.29], ["C", "4e", 0.1241, 0.1542, 0.9454], ["C", "4e", 0.1593, 0.0964, 0.4149], ["C", "4e", 0.1868, 0.2127, 0.4809], ["C", "4e", 0.2392, 0.5094, 0.9825], ["C", "4e", 0.325, 0.0262, 0.5968], ["C", "4e", 0.3532, 0.7257, 0.0852], ["H", "4e", 0.0196, 0.127, 1.0038], ["H", "4e", -0.0047, 0.6687, 0.2459], ["H", "4e", -0.0392, 0.4926, 0.8054], ["H", "4e", 0.1349, 0.0366, 0.213], ["H", "4e", 0.2182, 0.0787, -0.0398], ["H", "4e", 0.083, 0.1526, 0.8419], ["S", "4e", 0.2406, 0.675, 0.9458], ["S", "4e", 0.3099, 0.1922, 0.6236], ["S", "4e", 0.4017, 0.6185, 0.6129], ["S", "4e", 0.4149, 0.5977, 0.1897]], "relaxed_in": "r²SCAN+rVV10", "starting_structure": "a measured one from the Crystallography Open Database"}, "ground_state": {"method": "r²SCAN+rVV10", "program": "dft", "energy_above_hull_meV_per_atom": 159, "band_gap_eV": 2.0, "magnetic_order": "none"}, "notes_on_the_results": {"notes": ["At their nearest, the two edges' k-points lie 0.24 Å⁻¹ apart.", "Spin–orbit coupling doesn't change the gap in r²SCAN on this structure, and so is taken not to change HSE06's.", "The remaining notes are on the crystal's structure and ground state.", "Its volume ends 7% smaller than in the measured structure from which it began. The calculation leaves out thermal and zero-point expansion."]}, "run_times": {"this_property": ["HSE06 single point with band energies (68 atoms, 12 k-points, bands at 8 k-points): 58 s on 32 vCPUs (Intel Xeon).", "r²SCAN single point, 2 runs (68 atoms): 7 s (12 k-points) and 39 s (54 k-points) on 16 vCPUs (Intel Xeon).", "r²SCAN single point with band energies, 3 runs (68 atoms, 12 k-points): from 34 s (bands at 24 k-points) to 57 s (bands at 64 k-points) on 16 vCPUs (Intel Xeon), summing to 2.4 min.", "r²SCAN+SOC single point with band energies (68 atoms, 12 k-points, with a search for the band edges over many further k-points): 21 s on 16 vCPUs (AMD EPYC).", "Together these used 87 vCPU-minutes.", "Of these, the runs added for a study of the band edges with spin–orbit coupling (methods run: r²SCAN, r²SCAN+SOC) used 56 vCPU-minutes.", "A calculation may also rest on runs that weren't added for it."]}}